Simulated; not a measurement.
{"formula": "MgNiP2O7", "space_group": "C2", "property": "band gap and magnetic moments under pressure", "method": {"name": "r²SCAN+U (U = 2.4 eV on Ni), from cells of slightly less and more volume with the shape and atoms relaxed, at 0 K", "program": "dft", "known_error": "In our tests of r²SCAN on nine mostly stiff crystals without moments, the gap's dE/d ln V was on average 1.0 eV from the measured one and its dE/dP 7 meV per GPa, though a soft crystal's error per GPa can be many times that, and those tests say nothing of a magnet's slopes."}, "notes": ["The remaining notes are on the crystal's structure and ground state.", "In our tests on oxides of divalent Mn or Ni, the gap in r²SCAN with a U was mostly too narrow, by up to 1.8 eV.", "r²SCAN+U can choose the wrong magnetic order, or give one to a crystal that really has none."], "structure": {"cell": {"a": 6.446, "b": 8.27, "c": 4.492, "beta": 103.3}, "sites": [["Mg", "2a", 0, 0, 0], ["Ni", "2a", 0, 0.3737, 0], ["P", "4c", 0.2197, 0.692, 0.407], ["O", "2b", 0, 0.7093, 0.5], ["O", "4c", 0.12, 0.1867, 0.2854], ["O", "4c", 0.2216, 0.5372, 0.2256], ["O", "4c", 0.2333, 0.8433, 0.2179]], "relaxed_in": "r²SCAN+U (U = 2.4 eV on Ni)", "starting_structure": "a calculated one from the Materials Project"}, "values": {"gap_slope_with_pressure_meV_per_GPa": 31.6, "gap_slope_with_log_volume_eV": -4.38, "least_direct_gap_slope_with_log_volume_eV": -4.44, "log_moment_slope_with_log_volume": -0.02, "hydrostatic_bulk_modulus_GPa": 138}, "ground_state": {"method": "r²SCAN+U", "program": "dft", "energy_above_hull_meV_per_atom": 7, "band_gap_eV": 4.44, "magnetic_order": "antiferromagnetic"}, "notes_on_the_results": {"notes": ["With 2% less and more volume (steps of 0.02 in ln V), and the shape and atoms relaxed, in the same magnetic order, the pressure changes by +2.90 and −2.63 GPa, which is a bulk modulus of 138 GPa. Each 1% of volume changes a by 0.38%, b by 0.38% and c by 0.30%, and the angles too.", "The r²SCAN+U gap changes by +85 meV when squeezed and by −90 meV when stretched, so dE/d ln V is −4.38 eV and dE/dP is 31.6 meV per GPa.", "The least direct gap changes by +86 meV when squeezed and by −91 meV when stretched, so its dE/d ln V is −4.44 eV and its dE/dP is 32.1 meV per GPa.", "The integral of the spin density's size, which is 0.19 μB per atom, changes by +0.04% when squeezed and by −0.04% when stretched, so d ln m/d ln V is −0.02."]}, "run_times": {"this_property": ["r²SCAN+U relaxation in a fixed cell, 7 runs (22 atoms, 192 k-points, spin-polarised): from 36 s (2 steps) to 96 s (6 steps) on 16 vCPUs (AMD EPYC), summing to 7.1 min.", "r²SCAN+U single point with band energies, 3 runs (22 atoms, 192 k-points, bands at 55 k-points, spin-polarised): 35 to 69 s each on 16 vCPUs (AMD EPYC), summing to 2.4 min.", "Together these used 2.5 vCPU-hours."]}}